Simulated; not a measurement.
{"material": "amorphous SiO₂/largely crystalline HfO₂ with an oxide layer of 75% Sc and 25% Al", "family": "dipole layers between amorphous silica and largely crystalline hafnia", "design": {"dopant": "Sc", "codopant": "Al", "share": 25}, "added_cations_1e14_per_cm2": {"Al": 1.81, "Sc": 5.44}, "method": "Learned potentials made this structure. NEP89 quenched the two films, and PET-MAD relaxed them, and then, with every mass set to 25 u, melted the middle of the stack at 5000 K, held it at 3200 K for 4.5 ps, cooled it to 1400 K in 9 ps and then to 100 K, and relaxed it. r²SCAN at 500 eV (PAW, Γ point, dipole correction) then relaxed it for up to 12 steps, towards 0.12 eV/Å. Atoms tagged 0 stayed where the potentials put them, and those tagged 2 moved as one body. The undoped stacks' and crystalline oxides' values were calculated beforehand in the DFT code, with the same PAW files. A threshold shift is the vacuum step of a blank, which is the same stack with a layer of HfO₂, less this stack's.", "check_against_measurements": "This method missed its check: for six elements, differences between mean shifts were 0.32 V off, where 0.25 was allowed and predicting no change gives 0.44. That supports a large change's direction, and not its size. The other quantities are unchecked. Measured with Al alone, in other stacks: +40 mV for each 10¹⁴/cm² (Suarez-Segovia et al., IEEE Electron Device Letters), and +0.12 V for 0.56 nm of its oxide (Zheng et al., IEEE Transactions on Electron Devices, 2022). Measured with Sc alone, in other stacks: −0.05 V for a whole film of its oxide, with fixed charge taken out (Adachi et al., ECS Transactions 11(4), 157, 2007).", "limits": "There is no silicon channel, gate metal or fixed charge, and the layer was put at the interface by hand. The potentials have no explicit long-range electrostatics. PET-MAD's energies favour large dipoles more than r²SCAN's do, so it probably exaggerates differences between layers. The slab's free faces can set its gap. The melt's height is fixed by an assumed volume for each oxide, which the added thickness mostly repeats.", "note": "This is one small glass. Its step scatters from glass to glass by 0.6 to 1.2 V, depending on the layer, so only the mean of many is a prediction. A state's shares are as the DFT code divides it among the atoms, and another division would give other shares.", "zero_of_the_shifts": "The blank only adds HfO₂ to HfO₂, which should shift nothing, yet its vacuum step lies 0.26 ± 0.05 V from that of the stack with no layer, for an unknown cause. So the zero of these shifts is unsure by about that much, and those from the blank were mostly more negative than the measured ones. This layer's mean shift is negative from the blank and positive from the stack with no layer, so the calculation doesn't show which way it moves a threshold.", "threshold_shift_of_all_cells_V": {"mean": -0.063, "standard_error": 0.067, "cells": 127, "mean_from_the_stack_with_no_layer": 0.198}, "r2SCAN": {"vacuum_step_hafnia_less_silica_eV": -1.501, "slab_gap_eV": 4.305, "highest_filled_state_shares": {"O": 0.93, "Si": 0.01, "Hf": 0.03, "Al": 0.0, "Sc": 0.03}, "lowest_empty_state_shares": {"O": 0.39, "Si": 0.0, "Hf": 0.61, "Al": 0.0, "Sc": 0.0}, "threshold_shift_V": 0.33, "largest_force_left_eV_per_angstrom": 0.482, "dopants": {"Al": {"effective_coordination_number": 3.95, "oxygen_bond_angstrom": 1.757, "share_of_its_oxygens_on_Si": 0.25, "share_of_its_oxygens_on_Hf": 0.25}, "Sc": {"effective_coordination_number": 4.92, "oxygen_bond_angstrom": 2.086, "share_of_its_oxygens_on_Si": 0.33, "share_of_its_oxygens_on_Hf": 0.52}}, "Si_O_Si_bridges": 43, "oxygens_on_one_Si": 10, "O_O_bonds": 0}, "structure_from_the_learned_potentials": {"cell_angstrom": [10.5, 10.5, 29.0], "elements": "O O O O O Si Si O O O O O O O Si O O Si O O O Si Si Si Si O O Si O O O Si O Si O O O O O O O Si O O O Si O Si O O Si Si O O Si O Si O O Si Si O O O Si O Si O O Si O Si Hf Hf Hf Hf Hf O O O O Hf O O Hf O Hf Hf Hf O O O O Hf O Hf O O O O O O O O O O O O O O O Hf Hf O Hf O Hf O O O Hf O Hf O O O O Hf O Hf O Hf Hf Hf O O O O O O O O O Hf O O Al O O O Al Sc Sc O O O O O O Sc O Sc Sc Sc", "tags": "11101111001111100001111010001011000001101101100001000001001011000110000121212121212221212211122211122221221121121221221211112211111121221221221111111111111111111111", "positions_angstrom": [[7.718, 10.426, 16.223], [2.53, 7.422, 10.556], [2.24, 4.794, 10.26], [6.349, 4.383, 5.968], [6.811, 9.057, 9.389], [1.982, 6.076, 11.268], [9.718, 6.011, 12.39], [8.334, 6.652, 11.873], [3.03, 7.819, 6.321], [0.044, 4.913, 8.699], [10.224, 0.24, 10.292], [4.875, 3.347, 13.156], [7.881, 10.016, 11.656], [2.611, 5.869, 12.716], [9.211, 0.652, 16.087], [4.617, 9.996, 6.489], [5.6, 1.878, 5.975], [1.66, 4.864, 8.755], [2.139, 3.711, 7.723], [10.372, 6.519, 13.828], [6.144, 7.97, 11.694], [5.972, 3.604, 11.991], [2.468, 8.727, 9.637], [7.954, 4.515, 6.233], [6.822, 6.545, 11.27], [3.749, 8.804, 8.67], [10.024, 2.492, 7.654], [2.183, 3.877, 6.102], [5.677, 3.006, 10.49], [4.959, 3.397, 8.048], [10.391, 9.485, 12.697], [8.981, 3.078, 11.759], [3.728, 3.622, 5.672], [8.817, 10.15, 6.369], [9.662, 0.844, 5.637], [1.021, 2.878, 5.507], [1.15, 9.013, 8.667], [3.405, 1.0, 12.537], [6.665, 6.489, 9.636], [2.187, 6.271, 8.16], [9.495, 4.434, 12.507], [3.824, 0.53, 11.059], [5.723, 0.973, 8.447], [9.518, 8.509, 10.24], [2.637, 9.893, 10.808], [6.803, 7.678, 8.52], [1.872, 5.429, 5.693], [10.202, 9.527, 9.151], [5.679, 7.827, 7.351], [10.278, 10.007, 15.823], [5.149, 3.364, 6.42], [10.038, 2.383, 6.026], [9.385, 9.998, 7.87], [8.171, 4.303, 7.848], [5.798, 0.552, 6.865], [3.688, 1.603, 9.852], [9.48, 3.697, 8.596], [8.848, 3.365, 5.486], [9.923, 1.981, 12.458], [4.233, 8.568, 7.156], [6.54, 9.374, 10.968], [9.112, 3.215, 10.117], [7.244, 10.468, 6.486], [8.555, 5.945, 5.716], [9.135, 7.288, 6.435], [0.376, 6.29, 11.305], [5.045, 2.27, 9.212], [8.223, 7.359, 7.794], [0.26, 7.228, 6.613], [1.817, 6.752, 6.649], [8.934, 8.699, 5.634], [9.46, 9.742, 11.382], [0.937, 1.358, 23.077], [5.092, 5.076, 19.461], [3.532, 3.108, 21.992], [10.348, 8.292, 19.323], [8.78, 6.608, 21.969], [4.058, 3.13, 19.693], [2.416, 4.856, 21.697], [6.746, 1.631, 18.511], [7.66, 4.858, 21.684], [2.714, 3.068, 17.85], [4.903, 3.112, 23.466], [7.345, 10.102, 23.502], [6.197, 1.356, 23.088], [9.023, 10.144, 19.838], [3.533, 6.609, 21.99], [6.731, 8.369, 15.705], [8.778, 10.107, 21.968], [2.089, 3.105, 23.514], [4.981, 8.419, 14.909], [3.637, 8.504, 17.456], [3.739, 6.695, 19.724], [6.197, 4.857, 23.086], [10.147, 3.107, 23.444], [0.942, 4.855, 23.079], [1.235, 3.074, 19.595], [6.853, 4.475, 18.809], [0.999, 10.126, 19.605], [4.942, 1.364, 21.507], [4.942, 8.358, 21.506], [7.346, 6.608, 23.5], [2.088, 6.608, 23.506], [3.651, 10.023, 19.779], [7.662, 8.357, 21.682], [10.189, 1.361, 21.488], [6.254, 6.821, 19.421], [9.121, 3.045, 19.717], [10.19, 8.362, 21.489], [1.501, 4.733, 17.733], [1.378, 1.41, 17.713], [6.199, 8.355, 23.084], [7.64, 10.18, 18.354], [7.345, 3.109, 23.502], [0.941, 8.359, 23.077], [6.184, 10.027, 19.792], [3.53, 10.111, 21.989], [4.901, 10.111, 23.461], [8.254, 8.259, 14.51], [2.087, 10.108, 23.51], [2.327, 10.113, 18.115], [9.046, 6.516, 19.862], [5.025, 1.224, 19.416], [9.439, 2.011, 15.263], [10.148, 6.609, 23.444], [4.901, 6.609, 23.466], [1.182, 8.39, 17.768], [4.996, 8.421, 19.218], [3.842, 1.18, 17.843], [7.815, 6.394, 18.179], [9.181, 4.868, 17.73], [0.062, 4.783, 19.316], [8.778, 3.108, 21.969], [0.02, 1.45, 19.371], [2.414, 1.36, 21.694], [10.19, 4.856, 21.491], [9.182, 1.255, 17.696], [2.416, 8.361, 21.696], [4.94, 4.862, 21.506], [8.752, 8.257, 17.985], [10.145, 10.113, 23.443], [7.661, 1.357, 21.691], [1.008, 6.57, 19.496], [7.936, 3.154, 17.755], [6.702, 6.449, 16.439], [3.557, 3.218, 15.866], [0.173, 2.309, 14.026], [6.117, 5.238, 11.878], [6.711, 3.482, 16.277], [1.545, 1.2, 14.22], [3.407, 8.136, 15.571], [3.122, 2.595, 13.98], [5.185, 4.548, 15.983], [1.33, 3.692, 14.132], [7.437, 2.935, 12.248], [2.808, 6.478, 15.815], [4.176, 4.876, 17.72], [6.229, 8.869, 17.645], [2.122, 8.826, 14.546], [1.887, 10.157, 13.128], [5.308, 10.4, 11.11], [1.652, 5.621, 14.381], [2.39, 6.606, 17.958], [10.123, 8.522, 14.534]]}, "structure_after_r2SCAN": {"cell_angstrom": [10.5, 10.5, 29.0], "elements": "O O O O O Si Si O O O O O O O Si O O Si O O O Si Si Si Si O O Si O O O Si O Si O O O O O O O Si O O O Si O Si O O Si Si O O Si O Si O O Si Si O O O Si O Si O O Si O Si Hf Hf Hf Hf Hf O O O O Hf O O Hf O Hf Hf Hf O O O O Hf O Hf O O O O O O O O O O O O O O O Hf Hf O Hf O Hf O O O Hf O Hf O O O O Hf O Hf O Hf Hf Hf O O O O O O O O O Hf O O Al O O O Al Sc Sc O O O O O O Sc O Sc Sc Sc", "tags": "11101111001111100001111010001011000001101101100001000001001011000110000121212121212221212211122211122221221121121221221211112211111121221221221111111111111111111111", "positions_angstrom": [[7.384, 10.561, 15.493], [2.446, 7.324, 10.571], [2.245, 4.718, 10.25], [6.349, 4.383, 5.968], [6.77, 9.069, 9.357], [1.94, 5.953, 11.32], [9.612, 5.921, 12.386], [8.321, 6.684, 11.771], [3.03, 7.819, 6.321], [0.044, 4.913, 8.699], [10.247, 0.232, 10.283], [4.675, 3.621, 13.125], [7.813, 10.077, 11.582], [2.589, 5.652, 12.739], [8.851, 0.798, 15.542], [4.617, 9.996, 6.489], [5.6, 1.878, 5.975], [1.66, 4.864, 8.755], [2.139, 3.711, 7.723], [10.25, 6.44, 13.82], [6.125, 7.998, 11.662], [5.762, 3.679, 11.921], [2.446, 8.617, 9.622], [7.954, 4.515, 6.233], [6.808, 6.575, 11.225], [3.749, 8.804, 8.67], [10.024, 2.492, 7.654], [2.183, 3.877, 6.102], [5.25, 3.033, 10.513], [4.959, 3.397, 8.048], [10.306, 9.484, 12.645], [8.675, 3.05, 11.639], [3.728, 3.622, 5.672], [8.817, 10.15, 6.369], [9.662, 0.844, 5.637], [1.021, 2.878, 5.507], [1.15, 9.013, 8.667], [3.227, 1.156, 12.262], [6.616, 6.486, 9.604], [2.187, 6.271, 8.16], [9.078, 4.393, 12.465], [3.733, 0.479, 10.898], [5.723, 0.973, 8.447], [9.462, 8.522, 10.205], [2.604, 9.778, 10.797], [6.803, 7.678, 8.52], [1.872, 5.429, 5.693], [10.202, 9.527, 9.151], [5.679, 7.827, 7.351], [10.075, 10.286, 15.504], [5.149, 3.364, 6.42], [10.038, 2.383, 6.026], [9.385, 9.998, 7.87], [8.171, 4.303, 7.848], [5.798, 0.552, 6.865], [3.552, 1.435, 9.6], [9.48, 3.697, 8.596], [8.848, 3.365, 5.486], [9.583, 1.865, 12.207], [4.233, 8.568, 7.156], [6.482, 9.406, 10.919], [8.952, 3.222, 10.045], [7.244, 10.468, 6.486], [8.555, 5.945, 5.716], [9.135, 7.288, 6.435], [0.327, 6.085, 11.335], [4.917, 2.232, 9.156], [8.223, 7.359, 7.794], [0.26, 7.228, 6.613], [1.817, 6.752, 6.649], [8.934, 8.699, 5.634], [9.389, 9.763, 11.342], [0.429, 1.452, 22.247], [4.671, 5.191, 18.67], [3.024, 3.202, 21.162], [9.824, 8.376, 18.451], [8.272, 6.702, 21.139], [3.53, 3.199, 18.92], [1.907, 4.951, 20.867], [6.172, 1.756, 17.674], [7.152, 4.953, 20.855], [2.249, 3.258, 17.1], [4.394, 3.206, 22.636], [6.836, 10.197, 22.672], [5.688, 1.451, 22.259], [8.502, 10.12, 19.05], [3.024, 6.704, 21.16], [6.492, 8.554, 14.994], [8.27, 10.202, 21.138], [1.581, 3.2, 22.684], [4.736, 8.732, 14.18], [3.187, 8.645, 16.806], [3.272, 6.802, 18.954], [5.689, 4.952, 22.256], [9.639, 3.202, 22.614], [0.433, 4.95, 22.249], [0.78, 3.355, 18.742], [6.431, 4.581, 18.055], [0.449, 10.201, 18.535], [4.434, 1.458, 20.677], [4.434, 8.452, 20.676], [6.838, 6.702, 22.67], [1.579, 6.703, 22.676], [3.085, 10.193, 18.895], [7.153, 8.452, 20.852], [9.681, 1.456, 20.658], [5.76, 6.946, 18.56], [8.674, 3.192, 18.931], [9.682, 8.456, 20.659], [1.012, 4.977, 16.694], [0.855, 1.679, 16.938], [5.69, 8.45, 22.254], [7.1, 10.364, 17.651], [6.837, 3.203, 22.672], [0.433, 8.453, 22.247], [5.648, 10.188, 19.046], [3.022, 10.205, 21.159], [4.393, 10.205, 22.631], [8.208, 8.324, 14.13], [1.578, 10.203, 22.68], [1.69, 10.253, 16.99], [8.561, 6.61, 19.02], [4.419, 1.327, 18.557], [9.037, 2.223, 14.829], [9.64, 6.703, 22.614], [4.393, 6.704, 22.636], [0.616, 8.31, 16.763], [4.503, 8.578, 18.458], [3.284, 1.353, 16.914], [7.309, 6.471, 17.329], [8.688, 4.965, 16.888], [-0.486, 4.963, 18.486], [8.27, 3.203, 21.139], [-0.401, 1.655, 18.594], [1.906, 1.455, 20.864], [9.681, 4.951, 20.661], [8.653, 1.379, 17.111], [1.908, 8.456, 20.866], [4.432, 4.957, 20.676], [8.278, 8.302, 17.098], [9.637, 10.208, 22.613], [7.152, 1.452, 20.861], [0.547, 6.691, 18.713], [7.417, 3.264, 16.906], [6.205, 6.606, 15.624], [2.852, 3.684, 15.103], [-0.139, 2.376, 13.672], [6.075, 5.281, 11.825], [6.17, 3.715, 15.523], [1.302, 1.382, 13.906], [3.3, 8.246, 14.997], [2.691, 2.865, 13.293], [4.67, 4.815, 15.034], [0.87, 3.774, 13.422], [7.133, 2.832, 12.083], [2.86, 6.572, 15.252], [3.718, 4.915, 17.015], [5.772, 9.031, 16.879], [1.881, 9.132, 14.451], [1.683, 10.289, 12.892], [5.237, 10.421, 11.071], [1.425, 5.349, 14.467], [2.014, 6.75, 17.254], [10.049, 8.484, 14.575]]}, "run_times": ["melt and quench of 2 cells with the learned potential PET-MAD, 64 runs (164 atoms): 2,057 to 5,938 s each on 4 vCPUs (AMD EPYC, Intel Xeon).", "r²SCAN relaxation, 128 runs (164 atoms): 103 to 852 s each on 16 vCPUs (AMD EPYC, Intel Xeon).", "HSE06 single point, 4 runs (164 atoms): 403 to 654 s each on 16 vCPUs (AMD EPYC)."]}